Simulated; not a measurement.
{"formula": "Ti2Zn5Si", "space_group": "Pbam", "property": "relaxed structure and formation energy", "method": {"name": "r²SCAN", "program": "dft", "known_error": "On alloys and other crystals with few anions or none in our tests, it missed measured formation enthalpies by 0.05 eV per atom and volumes by 1.5% on average. Its competing phases and elements may have used any of our builds. Put on one zero, their energies agreed within 0.13 meV per atom in nine of ten, but about one magnetic run in fifty ended in another state."}, "notes": ["A learned potential took the relaxation's first steps, and DFT finished it. No distortion of lower symmetry was looked for, except any that an order of spins or orbitals brings, so the crystal may be unstable against one.", "The hull is built from a list of measured and predicted phases of these elements, in the same method. Most of those were relaxed by a learned potential and then loosely by DFT, which in a few left the potential's cell as it was.", "In our tests the cohesive energies of 22 transition metals missed by 0.4 eV per atom on average, and a compound carries its elements' errors in proportion.", "The states at the Fermi level are averaged over about 0.1 eV.", "A label such as Zn1 counts that element's sites, in the structure's order.", "The formation energy is relative to ω-Ti (lower in r²SCAN than its usual form), hcp Zn and diamond Si.", "Our list of phases has no other structure of this formula, so none was compared."], "values": {"formation_energy_eV_per_atom": -0.34, "energy_above_hull_meV_per_atom": 0, "cohesive_energy_eV_per_atom": 3.01, "band_gap_eV": 0.0, "states_at_fermi_level_per_eV_per_atom": 0.37, "unenhanced_sommerfeld_coefficient_mJ_per_K2_per_mol_of_atoms": 0.87, "density_g_per_cm3": 6.56, "volume_Å3_per_atom": 14.27, "magnetic_order": "none", "dimensions_of_bonding": 3, "is_polar": false, "nearest_neighbours_Å": {"Ti–Si": 2.58, "Zn–Zn": 2.64}, "neighbours": {"Ti": "2 Si at 2.58 Å and 10 Zn at 2.74 to 2.77 Å [cuboctahedron]", "Zn1": "6 Zn (4 at 2.69 and 2 at 2.72 Å), 4 Ti at 2.74 Å and 2 Si at 2.75 Å [cuboctahedron]", "Zn2": "6 Zn (2 at 2.64 and 4 at 2.69 Å), 4 Ti (1 at 2.74, 1 at 2.75 and 2 at 2.77 Å) and 2 Si at 2.83 Å [cuboctahedron]", "Zn3": "7 Zn at 2.64 to 2.75 Å, 4 Ti (2 at 2.76 and 2 at 2.77 Å) and 1 Si at 2.78 Å [cuboctahedron]", "Si": "4 Ti at 2.58 Å and 8 Zn (2 at 2.75, 2 at 2.78 and 4 at 2.83 Å) [cuboctahedron]"}, "shortest_distances_of_other_pairs_Å": {"Ti–Ti": 3.52, "Si–Si": 3.78}, "lowest_mixture_of_other_formulas": [{"formula": "Ti5Zn39", "space_group": "C2/m", "share_of_atoms": 0.664, "formation_energy_eV_per_atom": -0.119, "structure_is_by_analogy": true}, {"formula": "Ti5Si4", "space_group": "P4_12_12", "share_of_atoms": 0.281, "formation_energy_eV_per_atom": -0.819, "structure_is_from": "the Materials Project"}, {"formula": "TiZn2", "space_group": "P6_3/mmc", "share_of_atoms": 0.055, "formation_energy_eV_per_atom": -0.29, "structure_is_from": "the Materials Project"}], "energy_above_that_mixture_meV_per_atom": -15}, "structure": {"cell": {"a": 5.495, "b": 10.989, "c": 3.78}, "sites": [["Ti", "4g", 0.2222, 0.3848, 0], ["Zn", "2b", 0, 0, 0.5], ["Zn", "4g", 0.2241, 0.1331, 0], ["Zn", "4h", 0.0224, 0.753, 0.5], ["Si", "2d", 0, 0.5, 0.5]], "relaxed_in": "r²SCAN", "before_relaxation": {"source": "a guess, made by putting other elements into another crystal's structure, and relaxing or resizing it with learned potentials", "space_group": "Pbam", "cell": {"a": 5.495, "b": 10.984, "c": 3.787}, "sites": [["Ti", "4g", 0.2173, 0.3846, 0], ["Zn", "2b", 0, 0, 0.5], ["Zn", "4g", 0.2195, 0.133, 0], ["Zn", "4h", 0.0283, 0.7528, 0.5], ["Si", "2d", 0, 0.5, 0.5]]}}, "notes_on_the_results": {"notes": ["The relaxed crystal is itself among the listed phases, one built by analogy with a form of Ti₂Rh₅Si.", "No lower state came from starting with parallel or opposed spins."]}, "run_times": {"relaxation_and_ground_state": ["The learned potential PET-MAD, first guess at the structure, which DFT may not use (16 atoms): 13 s on 4 vCPUs (AMD EPYC).", "r²SCAN single point, 3 runs (16 atoms): from 14 s (140 k-points, light settings) to 23 s (48 k-points, spin-polarised) on 4 vCPUs (AMD EPYC), summing to 52 s.", "r²SCAN single point, 9 runs: from 8 s (16 atoms, 140 k-points, spin-polarised, light settings) to 21 s (32 atoms, 80 k-points, spin-polarised, light settings) on 16 vCPUs (AMD EPYC), summing to 2.0 min.", "r²SCAN relaxation (16 atoms, 180 k-points, 5 steps): 14 s on 16 vCPUs (AMD EPYC).", "r²SCAN single point with band energies (16 atoms, 210 k-points, bands at 195 k-points): 14 s on 16 vCPUs (AMD EPYC).", "Together these used 44 vCPU-minutes."]}}